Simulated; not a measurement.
{"film": "amorphous InGaZnO₄ (cooled at 3 K/ps)", "defect": "one added H", "method": "Plane-wave PAW DFT in VASP 6.6.1, with the potentials In_d, Ga_d_GW, Zn, O and H, at 450 eV, in a periodic amorphous cell of about 72 metal atoms, made self-consistent at the one k-point (¼, ¼, ¼). Each run begins with a rough one in PBEsol, which in a charged cell gives a BRMIX warning, as it starts from neutral atoms. Every run is a single point at a structure that r²SCAN relaxed in our DFT code, in a cell that a learned potential had quenched. A defect's structure is a minimum from a search about one site. It needn't be the lowest there, nor its charge the stable one. The cell has one defect for about 100 O, and a uniform background cancels any charge. Its O are matched to the perfect film's by the least movement, which also names any vacant site, and a distance from the defect is from the nearest of that site and its H. The O K edge is the absorption of X-rays by one O's 1s electron, in the dipole approximation, as the mean of three polarisations. The cell is made self-consistent, without spin, with a whole 1s electron or half of one taken from that O and from the cell, in the meta-GGA r²SCAN or LAK. With that density held, the empty levels are found at four special k-points. A line's energy is its level, plus the cost in total energy of the whole hole in the same functional, plus one constant for each method, which puts crystalline ZnO's highest peak at 537.6 eV, the median of seven published spectra, which span 1.1 eV. Lines are Gaussians, 1 eV wide at half height, and there are no vibrations or excitations of a second electron. Everything is for 528 to 548 eV. The edge is where the cross-section first reaches 0.25 Mb, the mean energy is weighted by it, and a peak is a maximum that stands out by 3% of the highest. An initial-state shift is the depth of r²SCAN's 1s level with no hole, less the mean in the perfect cell. For that, the levels of the half of the atoms that lie furthest from the defect are aligned with the perfect cell's. The O is the hydroxyl's, or at a vacancy the one within 4 Å whose level the vacancy changes most, up or down. It's compared with the O at the same site of the perfect film. A film's spectrum would be the mean over all its O. The initial-state shifts aren't corrected for the charged defect's periodic images or background. In, Ga and Zn count as bonded to O within 2.65, 2.35 and 2.5 Å, and to H within 2.45, 2.2 and 2.25, and H to O within 1.3.", "film's_making": "The film is modelled by 8 cubic, periodic and stoichiometric cells of 168 atoms, with no surface and no hydrogen of their own. A learned potential cooled each from a melt, at 3 K/ps from 1,900 to 700 K, at no pressure. r²SCAN relaxed the cells to zero pressure, though a cube keeps a shear stress of about 1 GPa, and aged them: it put a vacancy (neutral, and +2) or a proton at each O, or a hydride beside each metal atom, relaxed, undid that and relaxed again, and kept any form that was over 0.04 eV lower with no O–O or metal–metal bond. A wider search can still find lower ones. A sputtered or ALD film isn't made so, and its structure may differ.", "known_errors": "At three sites in r²SCAN with a whole hole, a 3×3×3 mesh in place of the four k-points changed the cross-section by 1% on average, and moved the edge and peaks by at most 0.1 eV, though a faint peak can come or go. No larger cell was tried, and no second code has repeated a spectrum.", "lab_check": "Six measured peaks of crystalline β-Ga₂O₃, In₂O₃ and Mg(OH)₂ were compared with our nearest ones. On the scale that we had fixed beforehand, from the highest peaks of ZnO and MgO, r²SCAN's with a whole hole were 1.0 eV off on average, or 30% of the peaks' spacing, which misses our bar of 15%. That matched different peaks of MgO, so after seeing the spectra we set the scale here on ZnO alone. On it the miss is 0.5 eV (15%) with a whole hole in either functional, which is no fresh test. Half a hole does as well on the oxides, but gives no separate first peak in the hydroxide. The heights weren't checked, and we found no measured spectrum of a film like these or of a defect.", "series": "O K edges: added H atoms in amorphous InGaZnO₄ (cooled at 3 K/ps)", "cell": {"name": "cell 6, site 88", "atoms_with_no_defect": "In24 Ga24 Zn24 O96", "side_Å": 12.9, "film's_density_g/cm³": 5.88}, "charge": "+1", "hydrogen_is": "a hydroxyl", "atoms_within_4_Å_of_the_defect_or_described_below,_by_their_numbers_in_this_cell,_xyz_in_Å": "H 168: 0.00 0.00 0.00; O 164: 0.06 0.83 0.59; O 125: -0.35 -1.32 -0.70; Ga 31: -0.05 -0.09 2.24; Zn 63: -1.34 1.99 -0.30; Zn 59: -2.18 -1.05 0.06; Zn 65: 1.74 1.83 -0.27; O 97: 1.70 0.57 -1.79; In 20: 0.01 -0.46 -2.63; O 166: -1.49 -1.14 1.91; O 103: 1.51 -1.09 1.93; In 21: 1.31 -2.34 0.15; O 159: -2.84 0.77 -0.31; O 88: 0.24 3.04 -0.97; O 123: -1.49 1.09 -2.73; O 156: 2.68 1.51 1.44; Ga 47: 3.14 -0.19 1.99; O 76: -1.14 3.32 1.28; O 98: -0.45 1.12 3.56; O 83: 2.87 -2.08 -1.38; Ga 46: 3.15 -0.46 -2.21", "O": "atom 164", "is": "a hydroxyl's O", "neighbours_(and_how_many_O_each_metal_has)": "Ga at 1.89 Å (4 O), Zn at 2.03 Å (4 O), Zn at 2.13 Å (5 O); H at 1.018 Å", "from_the_defect_Å": 1.02, "in_the_perfect_film": "Ga at 1.82 Å (4 O), Zn at 1.98 Å (4 O), Zn at 2.02 Å (5 O), Zn at 2.11 Å (5 O)", "moved_from_there_Å": 0.71, "initial-state_shift_in_r²SCAN_eV": 0.38, "of_which_the_change_from_the_perfect_film_eV": 0.99, "absorption_in_the_perfect_film": {"cross-section_in_Mb_at_every_0.5_eV_from_528_eV": {"r²SCAN, whole hole": "0.00 0.00 0.00 0.00 0.00 0.01 0.04 0.10 0.19 0.29 0.44 0.62 0.79 0.88 0.81 0.69 0.72 0.83 0.84 0.89 1.02 0.99 0.82 0.68 0.62 0.61 0.58 0.57 0.57 0.58 0.57 0.51 0.44 0.41 0.39 0.36 0.35 0.33 0.32 0.32 0.29", "r²SCAN, half a hole": "0.00 0.00 0.00 0.00 0.01 0.03 0.07 0.13 0.20 0.29 0.40 0.55 0.70 0.78 0.74 0.71 0.76 0.80 0.86 1.03 1.17 1.11 0.98 0.87 0.82 0.76 0.74 0.73 0.73 0.75 0.73 0.66 0.61 0.56 0.51 0.47 0.43 0.41 0.39 0.35 0.33", "LAK, whole hole": "0.00 0.00 0.00 0.00 0.00 0.01 0.05 0.11 0.20 0.30 0.45 0.62 0.77 0.84 0.78 0.68 0.74 0.82 0.81 0.86 0.97 0.92 0.75 0.63 0.59 0.58 0.55 0.54 0.54 0.57 0.56 0.50 0.43 0.41 0.39 0.37 0.34 0.32 0.31 0.31 0.29"}, "peaks_in_eV_(and_Mb)": {"r²SCAN, whole hole": "534.5 (0.88), 538.2 (1.04)", "r²SCAN, half a hole": "534.6 (0.78), 538.0 (1.18)", "LAK, whole hole": "534.5 (0.84), 538.1 (0.98), 542.7 (0.57)"}, "edge_eV": {"r²SCAN, whole hole": 532.33, "r²SCAN, half a hole": 532.3, "LAK, whole hole": 532.28}, "mean_energy_eV": {"r²SCAN, whole hole": 539.04, "r²SCAN, half a hole": 539.46, "LAK, whole hole": 539.01}}, "absorption_with_the_defect": {"cross-section_in_Mb_at_every_0.5_eV_from_528_eV": {"r²SCAN, whole hole": "0.00 0.00 0.00 0.00 0.00 0.00 0.00 0.00 0.01 0.04 0.09 0.17 0.25 0.34 0.44 0.55 0.61 0.66 0.79 1.03 1.22 1.33 1.49 1.55 1.32 1.24 1.24 1.02 0.72 0.51 0.43 0.41 0.42 0.43 0.39 0.33 0.32 0.33 0.33 0.30 0.29", "r²SCAN, half a hole": "0.00 0.00 0.00 0.00 0.00 0.00 0.00 0.01 0.03 0.06 0.11 0.16 0.22 0.29 0.39 0.45 0.44 0.44 0.56 0.79 0.95 0.96 1.10 1.27 1.25 1.36 1.64 1.78 1.55 1.10 0.80 0.69 0.66 0.61 0.52 0.46 0.46 0.46 0.40 0.37 0.38", "LAK, whole hole": "0.00 0.00 0.00 0.00 0.00 0.00 0.00 0.00 0.01 0.04 0.09 0.16 0.23 0.31 0.41 0.53 0.60 0.66 0.77 0.99 1.19 1.27 1.45 1.57 1.33 1.16 1.17 1.02 0.74 0.51 0.41 0.40 0.42 0.43 0.41 0.35 0.32 0.34 0.34 0.30 0.28"}, "peaks_in_eV_(and_Mb)": {"r²SCAN, whole hole": "539.3 (1.56)", "r²SCAN, half a hole": "541.4 (1.78)", "LAK, whole hole": "539.4 (1.57)"}, "edge_eV": {"r²SCAN, whole hole": 533.99, "r²SCAN, half a hole": 534.2, "LAK, whole hole": 534.14}, "mean_energy_eV": {"r²SCAN, whole hole": 539.97, "r²SCAN, half a hole": 540.78, "LAK, whole hole": 540.03}}, "change_from_the_perfect_film_eV": {"edge": {"r²SCAN, whole hole": 1.66, "r²SCAN, half a hole": 1.9, "LAK, whole hole": 1.86}, "mean energy": {"r²SCAN, whole hole": 0.93, "r²SCAN, half a hole": 1.32, "LAK, whole hole": 1.02}}, "run_times": ["r²SCAN ground state, with core levels and field gradients, in VASP, 2 runs (168 to 169 atoms): 442 to 799 s each on 16 vCPUs (AMD EPYC).", "r²SCAN single point with a core hole, and its absorption at that density, in VASP, 2 runs (168 to 169 atoms): 2,129 to 3,782 s each on 16 vCPUs (AMD EPYC, Intel Xeon).", "r²SCAN single point with half a core hole, and its absorption at that density, in VASP, 2 runs (168 to 169 atoms): 1,945 to 2,099 s each on 16 vCPUs (AMD EPYC, Intel Xeon).", "LAK single point with a core hole, and its absorption at that density, in VASP, 2 runs (168 to 169 atoms): 2,408 to 2,764 s each on 16 vCPUs (AMD EPYC).", "LAK ground state, with core levels and field gradients, in VASP, 2 runs (168 to 169 atoms): 854 to 1,612 s each on 16 vCPUs (AMD EPYC, Intel Xeon)."]}